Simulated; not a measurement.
{"material": "amorphous Si₅Se₉₅", "family": "infrared chalcogenide glasses", "design": {"base": "Se", "second": "Si", "second_percent": 5, "third": null, "third_percent": 0, "fourth": null, "fourth_percent": 0}, "nominal_atomic_percent": {"Se": 95.0, "Si": 5.0}, "method": "One cell of this glass, which learned potentials quenched from the melt and DFT then relaxed. One cell's values scatter about the glass's. The melts were cooled under a load, which was chosen to bring six trial glasses near their measured densities. So fast a quench leaves more disorder than a real glass has, and the composition may really crystallise or unmix. VASP then calculated the cells in r²SCAN+rVV10 at one k-point, without spin. A cell counts as relaxed if no force is over 0.15 eV/Å. A learned potential proposes how the ions follow a strain or a field, and directions in which it slides are pinned. That can leave one cell's modulus a fifth too high. The moduli are Voigt's averages, an upper bound. Neighbours are counted within 0.4 Å of the sum of their covalent radii but not across four-membered rings, and their means are over the atoms. The mean bond length averages each kind of bond's median. The formation energy is from the elements' crystals and molecules, whose runs had their own cutoff and k-meshes, with no correction. The electrons' responses are plain r²SCAN's. The spectrum is of independent electrons on a finer mesh, with the empty bands raised by HSE06's shift. Tauc's line is fitted where α is 100,000 to 400,000 per cm. The index is at 1550 nm, from that spectrum alone. The index leaves out the defects' absorption, below the Tauc gap or under 0.25 eV in r²SCAN. A nearly gapless cell's index can be a fifth from the others'.", "check_against_measurements": {"summary": "Against measurements on chalcogenide films and glasses, this method's mean error, and its root-mean-square error in a change, were: density 3% low and 4% (32 cases, and 1 with no value); Young's modulus 14% low and 20% (32 cases); index 7% high and 11% (18 cases); dielectric constant κ 4% high and 24% (8 cases, and 2 with no value); Tauc gap 22% low and 29% (27 cases). Over amorphous materials of all sorts, they were 1% high and 2% for 50 bond lengths, and 1% high and 13% for 53 coordination numbers. Between like materials the Tauc gap did no better than predicting no change. There were too few cases to judge dielectric constant κ. No formation energy or thermal conductivity was compared.", "properties": {"density": {"bar": "met", "least_change_taken_as_resolved": "10%"}, "Young's modulus": {"bar": "missed, with an error in a change of 20%, against a bar of 13% and 44% for predicting no change", "least_change_taken_as_resolved": "22%"}, "refractive index": {"bar": "missed, with an error in a change of 11%, against a bar of 3.5% and 22% for predicting no change", "least_change_taken_as_resolved": "13%"}, "mean bond length": {"bar": "missed, with an error in a change of 2.7% among films, against a bar of 2% and 22% for predicting no change", "least_change_taken_as_resolved": "4%"}, "mean coordination number": {"bar": "missed, with an error in a change of 13% (15% among films), against a bar of 10% and 69% for predicting no change", "least_change_taken_as_resolved": "17%"}}, "failed": {"Tauc gap, between like materials": "an error in a change of 29%, against a bar of 9% and 24% for predicting no change"}}, "atoms_in_the_cell": {"Se": 95, "Si": 5}, "density_g_per_cm3": 4.067, "youngs_modulus_gpa": 10.379, "mean_coordination": 2.1, "mean_bond_length_angstrom": 2.34, "formation_energy_ev_per_atom": 0.018, "static_dielectric_constant": 7.666, "refractive_index": 2.544, "tauc_gap_ev": 1.525, "bulk_modulus_gpa": 9.286, "shear_modulus_gpa": 3.95, "electronic_dielectric_constant": 6.526, "hse06_gap_between_levels_at_gamma_ev": 1.929, "failures": [], "structure_from_the_learned_potential": {"cubic_cell_side_angstrom": 14.62, "positions_angstrom": {"Se": [[9.959, 8.891, 13.281], [13.364, 11.286, 4.066], [8.266, 5.976, 0.317], [8.24, 12.848, 13.237], [12.675, 6.14, 3.239], [5.834, 9.687, 6.136], [5.306, 4.486, 13.105], [3.614, 13.004, 0.701], [12.641, 4.705, 10.976], [0.445, 13.578, 12.151], [4.157, 10.488, 7.569], [3.17, 0.226, 2.067], [1.136, 11.231, 4.18], [5.019, 8.681, 0.288], [10.327, 13.224, 3.887], [3.341, 6.693, 2.349], [3.802, 5.339, 7.634], [0.036, 6.852, 0.546], [1.798, 0.856, 7.449], [5.989, 8.988, 9.905], [11.072, 9.538, 7.743], [7.777, 10.078, 8.935], [7.634, 12.283, 9.944], [10.426, 9.151, 0.93], [0.288, 0.532, 5.779], [5.643, 3.715, 2.238], [10.665, 8.959, 4.166], [2.017, 6.77, 13.977], [9.277, 5.619, 2.518], [2.554, 14.324, 11.188], [10.267, 13.601, 12.305], [6.149, 12.101, 3.285], [12.067, 10.32, 11.273], [8.387, 8.783, 4.416], [0.308, 6.624, 2.965], [8.501, 2.397, 13.219], [4.089, 7.022, 4.588], [7.263, 4.645, 8.672], [1.524, 11.985, 0.655], [9.719, 1.995, 6.664], [1.696, 10.173, 2.179], [11.115, 3.856, 0.423], [13.464, 0.161, 2.543], [2.438, 8.89, 7.953], [2.833, 9.009, 14.018], [12.975, 11.696, 1.811], [2.537, 3.237, 9.907], [11.811, 11.669, 7.13], [6.497, 9.61, 13.403], [5.4, 1.114, 14.115], [6.866, 7.914, 11.787], [5.074, 13.937, 7.942], [13.785, 1.62, 13.703], [8.49, 13.371, 0.925], [11.763, 2.614, 10.475], [6.09, 2.073, 10.351], [1.653, 5.133, 10.845], [12.748, 9.527, 0.942], [8.148, 11.364, 2.083], [7.266, 0.39, 4.471], [8.359, 1.219, 10.176], [5.041, 10.184, 3.937], [2.488, 8.586, 10.3], [12.69, 3.88, 3.988], [3.563, 14.105, 4.293], [12.757, 0.074, 6.926], [7.726, 6.448, 3.94], [13.946, 10.907, 9.918], [9.142, 4.25, 11.854], [8.65, 6.427, 7.71], [9.883, 12.674, 6.089], [0.728, 6.393, 6.269], [14.571, 4.332, 7.23], [9.885, 6.903, 9.612], [3.542, 6.615, 10.976], [13.931, 1.871, 9.747], [0.843, 11.335, 11.638], [11.603, 0.668, 3.856], [8.653, 0.387, 8.045], [11.338, 7.033, 12.801], [11.945, 12.044, 12.859], [2.902, 13.304, 7.437], [2.47, 3.427, 0.726], [5.825, 4.157, 6.963], [12.11, 6.102, 9.179], [13.396, 3.869, 14.481], [13.433, 14.313, 9.111], [12.433, 4.2, 6.29], [11.738, 8.043, 6.05], [2.885, 1.857, 11.882], [12.437, 0.312, 0.382], [8.131, 2.497, 4.972], [5.423, 12.858, 10.116], [2.505, 3.626, 4.416], [5.048, 1.004, 5.225]], "Si": [[6.339, 2.523, 12.573], [3.494, 4.406, 2.521], [2.753, 5.528, 5.646], [4.698, 3.15, 0.244], [10.029, 5.343, 13.662]]}}, "structure_relaxed_by_dft": {"cubic_cell_side_angstrom": 14.613, "positions_angstrom": {"Se": [[9.8, 8.948, 13.602], [13.392, 11.314, 4.197], [8.287, 5.765, 0.478], [8.435, 12.846, 13.241], [12.792, 6.501, 3.273], [5.883, 9.881, 6.071], [5.489, 4.331, 13.129], [3.236, 13.371, 0.481], [12.67, 4.961, 11.001], [0.346, 13.563, 12.02], [4.059, 10.531, 7.395], [2.809, 0.345, 2.153], [1.192, 11.388, 4.101], [4.594, 9.445, 0.158], [10.396, 13.49, 3.818], [3.507, 6.714, 2.359], [3.904, 5.112, 7.627], [0.147, 6.726, 0.638], [1.843, 0.927, 7.381], [5.896, 8.418, 9.884], [10.847, 9.861, 7.892], [7.552, 9.656, 8.814], [7.557, 11.822, 9.872], [10.592, 8.829, 1.187], [0.344, 0.213, 5.793], [5.691, 3.689, 2.387], [10.705, 9.135, 4.332], [2.129, 6.723, 14.071], [9.374, 5.531, 2.647], [2.464, 14.312, 11.082], [10.464, 13.628, 12.375], [6.098, 12.044, 2.952], [11.986, 10.294, 11.437], [8.397, 8.837, 4.303], [0.482, 6.798, 3.05], [8.728, 2.315, 13.228], [4.104, 6.97, 4.658], [7.41, 4.398, 8.477], [1.296, 12.11, 0.491], [9.687, 1.841, 6.73], [1.614, 10.334, 2.08], [11.285, 3.983, 0.438], [13.546, 0.351, 2.69], [2.48, 8.757, 7.542], [2.477, 9.092, 13.81], [12.776, 11.666, 1.995], [2.943, 3.131, 9.981], [11.579, 11.968, 7.208], [6.062, 10.034, 13.071], [5.634, 1.035, 14.373], [6.817, 8.064, 12.008], [5.075, 13.788, 7.992], [13.721, 1.512, 13.672], [8.649, 13.345, 0.952], [11.937, 2.792, 10.65], [6.235, 1.79, 10.515], [1.611, 4.943, 10.57], [12.847, 9.488, 1.109], [8.283, 11.322, 2.07], [7.284, 0.142, 4.382], [8.513, 1.034, 10.233], [5.108, 10.124, 3.786], [2.09, 8.43, 9.843], [12.549, 4.201, 3.837], [3.501, 13.934, 4.19], [12.802, 0.41, 6.958], [7.893, 6.474, 4.09], [13.696, 10.894, 9.851], [9.174, 4.226, 11.893], [8.727, 6.233, 7.538], [9.723, 12.799, 5.928], [0.787, 6.276, 6.509], [14.429, 4.188, 7.133], [9.776, 6.911, 9.499], [3.239, 6.662, 10.86], [14.09, 1.931, 9.97], [0.806, 11.352, 11.338], [11.667, 0.942, 3.927], [8.67, 0.201, 8.088], [11.078, 7.173, 12.704], [12.08, 12.028, 12.989], [2.85, 13.3, 7.505], [2.614, 3.474, 0.672], [5.879, 3.899, 6.862], [12.041, 6.241, 9.126], [13.525, 3.808, 14.383], [13.38, 14.482, 9.154], [12.311, 4.394, 6.149], [11.654, 8.297, 6.303], [3.03, 1.751, 11.953], [12.449, 0.313, 0.542], [8.177, 2.243, 4.911], [5.438, 12.681, 10.141], [2.422, 3.613, 4.372], [5.042, 0.78, 5.131]], "Si": [[6.517, 2.341, 12.698], [3.531, 4.42, 2.548], [2.772, 5.441, 5.694], [4.862, 3.103, 0.346], [10.036, 5.363, 13.688]]}}, "run_times": ["melt and quench on a learned NEP in LAMMPS, and an anneal on PET-MAD-S 1.6, 6 runs (100 atoms): 968 to 1,345 s each on 4 vCPUs (AMD EPYC, Intel Xeon).", "r²SCAN+rVV10 relaxation in VASP, 6 runs (100 atoms): 877 to 1,584 s each on 16 vCPUs (AMD EPYC).", "r²SCAN response to a field in VASP, 4 runs (100 atoms): 1,037 to 2,839 s each on 16 vCPUs (AMD EPYC, Intel Xeon).", "r²SCAN+rVV10 force constants in VASP, 4 runs (100 atoms): 476 to 818 s each on 16 vCPUs (AMD EPYC).", "r²SCAN+rVV10 elastic constants in VASP, 6 runs (100 atoms): 676 to 1,878 s each on 16 vCPUs (AMD EPYC, Intel Xeon).", "HSE06 levels in VASP, 4 runs (100 atoms): 166 to 210 s each on 16 vCPUs (AMD EPYC, Intel Xeon).", "r²SCAN optical spectrum in VASP, 4 runs (100 atoms): 440 to 597 s each on 16 vCPUs (AMD EPYC, Intel Xeon)."]}